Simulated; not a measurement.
{"formula": "SrMg10Pd2", "space_group": "Fmmm", "property": "optical response and colour of a metal", "method": {"name": "r²SCAN", "program": "dft", "known_error": "In our tests on 21 metals, its reflectance near 633 nm missed the measured one by 4 percentage points in the median, but by 19 to 28 in copper, TiN and AuAl₂, and in an earlier test by 38 in VN."}, "notes": ["The spectrum is that of independent particles, without local fields or spin–orbit coupling. The free electrons' damping isn't calculated, but taken as 0.1 eV. The transitions between bands are smeared by 0.1 eV, and their lifetimes, which would smooth peaks and dips, are left out.", "A reflectance is a flat surface's at normal incidence, and the colour is that of its mirror reflection in daylight. They and ε are means over polarisations. The film is free-standing and has that mean ε, and the sunlight is AM1.5G. The sphere is far smaller than the wavelength, and a value for a range is a mean over photon energy.", "The lowest plasmon is taken as the first energy at which ε₁ rises through zero with an ε₂ under 2, or under 5 if that zero is sharp. The strongest peak of energy loss can lie far higher. Over 8 eV ε₁ often grazes zero, so the plasmon can be many eV wide, and another zero could have counted. Its energy hasn't been tested against measurement."], "structure": {"cell": {"a": 5.767, "b": 13.806, "c": 14.607}, "sites": [["Sr", "4a", 0, 0, 0], ["Mg", "8e", 0.25, 0.25, 0], ["Mg", "16m", 0, 0.1048, 0.3792], ["Mg", "16m", 0, 0.1601, 0.1826], ["Pd", "8d", 0.25, 0, 0.25]], "relaxed_in": "r²SCAN", "starting_structure": "a calculated one from the Alexandria database"}, "values": {"unscreened_plasma_energy_of_free_electrons_eV": 4.7, "least_unscreened_plasma_energy_over_polarisations_eV": 4.47, "polarisation_of_plasmon_and_onset": "along b", "lowest_plasmon_eV": 10.02, "interband_onset_eV": null, "reflectance_percent": {"450 nm": 70, "550 nm": 76, "633 nm": 76, "650 nm": 77}, "permittivity_at_633_nm": {"ε1": -16, "ε2": 12}, "interband_ε2": {"0.5 eV": 143, "0.75 eV": 76, "1 eV": 35, "1.25 eV": 24, "1.5 eV": 17, "2 eV": 11, "3 eV": 5.7, "5 eV": 2.0}, "plasmonic_quality_−ε1/ε2_at_633_nm": 1.3, "colour_CIELAB": {"L*": 89, "a*": -1, "b*": 3, "C*": 4}, "sunlight_absorbed_by_an_opaque_piece_percent": 21, "daylight_through_a_10_nm_film_percent": 32, "width_of_hyperbolic_range_eV": 0.0, "absorption_of_a_small_sphere_in_water_um2_per_um3": {"400 to 700 nm": 19, "700 to 1350 nm": 2.8}, "mean_interband_ε2_from_800_to_2500_nm": 52}, "ground_state": {"method": "r²SCAN", "program": "dft", "energy_above_hull_meV_per_atom": 48, "magnetic_order": "none"}, "notes_on_the_results": {"notes": ["The free electrons' plasma energy is 4.70 eV (4.5 along a, 5.0 along b and 4.6 along c). The plasmon is given for light polarised along b, where the crystal conducts best. With the transitions between bands, the lowest plasmon lies at 10.02 eV, where that polarisation's ε₁ rises through zero and ε₂, with the free electrons' part, is 0.56.", "For light polarised along b, the ε₂ of the transitions between bands is already over 1 at 0.3 eV, the lowest energy that is looked at, so no onset is given. A clear window, in which it stays under 1 just above the plasmon, is looked for only where the plasmon lies under 5 eV.", "At 633 nm, depending on the polarisation, it reflects 77% along a, 79% along b and 73% along c, a contrast of 6 points.", "The absorption of a small sphere of it in water has no strong, clear peak between 0.5 and 5 eV, but rises to 241 μm² per μm³ by 5 eV. The sphere's plasmon needs ε₁ near −3.5 and a small ε₂."]}, "run_times": {"this_property": ["r²SCAN single point with independent-particle optics (13 atoms, 256 k-points, 128-point k-mesh for the optics, 173 bands, k·p interpolation between the k-points): 3.6 min on 4 vCPUs (AMD EPYC)."]}}